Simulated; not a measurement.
{"formula": "Ag2GaAlO4", "space_group": "P-3m1", "property": "point defect", "of": {"defect": "Si on Ga's site"}, "method": {"name": "r²SCAN supercell at one k-point, searched from several starting structures in PBEsol, corrected for its size, and set against HSE06's band edges", "program": "VASP 6.6.1, with our DFT code for the band edges and the permittivity, and pydefect 0.10.1 for the correction", "known_error": "Twenty donors' levels were 0.15 eV from measured ones on average, but the seven deeper than 0.1 eV were 0.4 off and the worst 1.4; formation energies were 0.5 eV off for Schottky and Frenkel pairs, nearly all in halides, and a like calculation of neutral oxygen vacancies was 0.8 eV off."}, "notes": ["Charges from +1 to −1 were calculated, in a supercell of 96 atoms whose images lie 10.2 Å apart. There, at one mean-value k-point, away from Γ, VASP relaxed nine defect structures with PBEsol, and then, with r²SCAN, the best at each charge that the defect held. A relaxation stops, often at its first step in the second functional, once it is predicted to gain under 4 meV more in the first or 8 meV in the second, and that gain is counted. One that runs out of steps may have up to 50 meV left. The size correction (after Kumagai and Oba) uses a static permittivity of 8.2 to 11.4 by axis.", "The remaining notes are on the crystal's structure and ground state.", "r²SCAN puts Cu's and Ag's filled d levels too high, so such a compound's gap is typically 0.8 to 1.5 eV too narrow, and can close."], "caution": "Some of these results are doubtful; see the notes after them.", "values": {"host_band_gap_eV": 2.42, "stable_charges": [1, 0], "transition_levels": [{"charges": "+1/0", "above_valence_band_eV": 2.37, "below_conduction_band_eV": 0.06, "kind": "shallow donor"}], "formation_energy_with_fermi_level_at_valence_band_top_eV": {"+1": -0.38, "0": 1.99}, "formation_energy_with_fermi_level_in_mid_gap_eV": 0.83, "growth_for_these_energies": {"chemical_potentials_from_elements_at_0_K_eV": {"Si": -7.28, "Ga": -3.86}, "in_equilibrium_with": ["the phases into which the crystal would decompose, in its place", "elemental Ag", "solid AgAlO₂ from the Materials Project", "solid AgGaO₂ from the Materials Project", "solid Al₂O₃ from the Materials Project", "solid Al₂SiO₅ from the Materials Project"]}}, "structure": {"cell": {"a": 2.931, "c": 12.349}, "sites": [["Ag", "2d", "1/3", "2/3", 0.253], ["Ga", "1a", 0, 0, 0], ["Al", "1b", 0, 0, 0.5], ["O", "2d", "1/3", "2/3", 0.0827], ["O", "2d", "1/3", "2/3", 0.4238]], "relaxed_in": "r²SCAN", "starting_structure": "a calculated one from the Open Quantum Materials Database"}, "ground_state": {"method": "r²SCAN", "program": "our DFT code", "energy_above_hull_meV_per_atom": 8, "magnetic_order": "none"}, "notes_on_the_results": {"notes": ["Aligned by the mean electrostatic potential, HSE06's valence-band top lies 0.69 eV below r²SCAN's, and its conduction-band bottom 0.24 eV above r²SCAN's, whose gap is 1.49 eV with the supercell's settings. Unless it is said below, a deep level stays put while those edges move, so its depth changes by that edge's shift.", "The level (+1/0) is shallow: no deeper state of its electron was found by a search that began in PBEsol, and a hydrogen-like model with a calculated band mass of 0.42 free-electron masses binds it by roughly 0.055 eV.", "At a charge of +1, it has 6 O at 1.81 Å, where Ga had 6 O at 1.98 Å.", "By these energies the crystal can't form from O₂ at 1000 K and 1 bar (−1.10 eV for O), so, of the growths that its competing phases allow, the one that needs the least of that gas is taken, whether or not it is the best. These energies put the crystal 8 meV per atom above its competing phases of other formulas, which is within the functional's error, so it is taken as level with them, which narrows the chemical potentials' range or fixes them.", "At a charge of −1 the extra electrons spread widely from each of the search's usual starting structures that settled in PBEsol, whose conduction band lies too low. So three distorted starting structures were relaxed again at a k-point where that band lies 0.68 eV higher. None gave a settled structure with those electrons localised in the gap. A DX centre isn't ruled out.", "With the Fermi level less than 0.38 eV above the valence-band top its energy is below zero, so it would form until it had pushed the Fermi level back.", "Only the nearest neighbours are listed, so longer bonds may be left out. HSE06 often makes so wide a gap too narrow, by a few tenths of an eV or, in the widest, by over 2 eV, so levels may lie further from one edge or both than is given, and one just inside the true gap may be missed. The edges' error also passes into the formation energies of charged states, and of those with a shallow or localised carrier."]}, "run_times": {"this_property": ["Our DFT code, r²SCAN single point (8 atoms, 128 k-points): 5 s on 4 vCPUs (AMD EPYC).", "Our DFT code, HSE06 single point with band energies (8 atoms, 225 k-points, bands at 3 k-points): 62 s on 16 vCPUs (AMD EPYC).", "Our DFT code, r²SCAN single point with band energies (8 atoms, 225 k-points, bands at 4 k-points): 7 s on 4 vCPUs (AMD EPYC).", "Our DFT code, r²SCAN DFPT Γ-point phonons, permittivity and Born charges with their ground state (8 atoms, 225 k-points, further k-points of its own for the field's response): 18 s on 16 vCPUs (AMD EPYC).", "pydefect, finite-size charge corrections, 8 runs: 2 to 4 s each on 4 vCPUs, summing to 23 s.", "Its runs, timed or not, include those on the perfect crystal, and any on an element, but not those behind its hull of competing phases."]}}